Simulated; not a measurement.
{"step": "NH2* → NH* + H*", "face": "Rh(111)", "about": "Part of a network of reactions for the thermal atomic layer deposition of Rh on itself. The slab was cut from the crystal at rev-vdW-DF2's lattice (a = 3.811 Å), and is 6.6 Å thick, with its lowest 50% of atoms held. In rev-vdW-DF2's tests of this slab with Cl, CO and an adatom, a finer k-mesh than the energies' moved an energy of adsorption by up to 0.01 eV (0.6%), a wider cell (where the site was the same) by 0.04 eV (2.1%), and more held layers by 0.06 eV (3.0%), where the percentages are of those energies' mean size. The clean slab has no moment in rev-vdW-DF2, but r²SCAN+rVV10 has a magnetic state that is 3 meV an atom lower, which isn't used.", "method": "Plane-wave PAW DFT in our DFT code. rev-vdW-DF2 made the structures and vibrations, from starts that learned potentials proposed, and r²SCAN+rVV10, optB88-vdW and RPBE are single points on those structures. optB88-vdW is close kin to rev-vdW-DF2, so their agreement shows little, and RPBE has no dispersion, so it binds large fragments too weakly. A star marks what is adsorbed. Each fragment is alone in its cell on a clean face, where a film that grows is crowded and rough. Energies are electronic, with no zero-point energy unless they say so. The slab is Rh64, with its lowest 32 atoms held, in a cell of 1.01 nm² by 22.5 Å, with a dipole correction. Its k-mesh is 2×2 shifted for structures and 3×3 shifted for energies, which are extrapolated from a Gaussian smearing of 0.2 eV. Each energy had a search for lower electronic states. rev-vdW-DF2's also tested for a magnet, and the other methods have spin only where it found one. Wavenumbers are with the slab held still, so by the reduced mass the stretch of a bond to one of its atoms is too low, by up to about half where that atom is much the lighter. Reactants and products are each at their lowest found, and apart, from runs that aren't among those timed here. Atoms count as bonded within 1.22 times the sum of their covalent radii plus 0.1 Å, and hollows of different stacking aren't told apart.", "search": "The learned potential PET-MAD began 18 scans and 40 guesses with the bonds half made, and refined the lowest, which it also tried at 24 other places. Another learned potential climbed from 32 copies of the lowest tops. DFT tried 4 of the lowest paths, and a lower one may exist. Moves between sites and conformers are taken to be faster than the step. One calculator jumped between all these structures, which is the likely cause of any warning on its trajectory's energy.", "known_errors": ["Against 15 barriers of small molecules on Ru, Rh, Ir and NiAl, derived from measurements (three are those of functionals that match molecular beams, one of them RPBE), the mean absolute error was 0.41 eV (46% of the mean size) in rev-vdW-DF2, 0.50 (55%) in r²SCAN+rVV10, 0.35 (39%) in optB88-vdW and 0.16 (18%) in RPBE. On average rev-vdW-DF2 put the 7 from the gas 0.56 eV (77%) too low, the 5 splittings on the surface 0.29 eV (31%) too low and the 3 recombinations 0.28 eV (22%) too high. In rev-vdW-DF2, 29 differences between them of over 0.2 eV (0.87 on average) were 58% off, and 86% had the right sign. So rev-vdW-DF2 missed our pass mark (0.2 eV and 25%, with differences under 50% off and 85% right in sign). RPBE met it. Trends between faces are barely tested. No measured case had a halogen, a precursor or a large ligand, or was on Mo or a silicide.", "A random 162 steps were searched again on PET-MAD alone, about three times as hard and from another seed. In rev-vdW-DF2 its top was over 0.1 eV lower (about 14% of a typical barrier) in 24, and that much higher in 11. Only 10 of the lower ones were converged saddles that lead to the products, and those were at most 0.5 eV lower.", "As a test of the program alone, VASP made r²SCAN+rVV10 single points on the same structures for 1099 steps of smaller fragments without spin. Its barriers differed from our DFT code's by a mean 0.004 eV (0.6% of their mean size), and by at most 0.03."], "outcome": "The top is a saddle that was converged on DFT's forces, with a negative curvature along its mode. DFT relaxations from its two sides gave the structures before and after it. Those could stop at 0.05 eV/Å, so either may be a shelf and no true minimum.", "top_above_the_reactants_eV": {"rev-vdW-DF2": 0.91, "r²SCAN+rVV10": 0.91, "optB88-vdW": 0.98, "RPBE": 1.01, "range": "0.10 eV, 10% of their mean size (0.07 eV without RPBE)"}, "reaction_energy_eV": {"rev-vdW-DF2": -0.28, "r²SCAN+rVV10": -0.34, "optB88-vdW": -0.22, "RPBE": -0.19, "range": "0.15 eV, 58% of their mean size (0.12 eV without RPBE)", "signs": "agree"}, "rates": {"about": "By transition-state theory, at kT/h over the highest in free energy of the top and the two sides, with no tunnelling, diffusion or count of equivalent paths. Where two fragments meet, a constant is per site, and is to be multiplied by both coverages. The adsorbate's atoms vibrate harmonically on a rigid slab, with imaginary modes and those under 50 cm⁻¹ raised to that, which understates the entropy of what is loosely bound.", "°C": [200, 300, 400], "forward": {"rev-vdW-DF2_zero_point_change_to_the_top_eV": -0.18, "rev-vdW-DF2_prefactor_over_the_top_at_300_°C_per_s": "1.0e+13", "log10_rate_constant_per_s": {"rev-vdW-DF2": [5.2, 6.6, 7.6], "r²SCAN+rVV10": [5.1, 6.5, 7.6], "optB88-vdW": [4.4, 6.0, 7.1], "RPBE": [4.0, 5.7, 6.8], "range": [1.2, 0.9, 0.8], "range_without_RPBE": [0.8, 0.6, 0.5]}}, "backward": {"rev-vdW-DF2_zero_point_change_to_the_top_eV": -0.03, "rev-vdW-DF2_prefactor_over_the_top_at_300_°C_per_s": "2.1e+13", "log10_rate_constant_per_s": {"rev-vdW-DF2": [0.8, 3.1, 4.6], "r²SCAN+rVV10": [0.1, 2.5, 4.1], "optB88-vdW": [0.8, 3.0, 4.6], "RPBE": [0.7, 3.0, 4.6], "range": [0.7, 0.6, 0.5], "range_without_RPBE": [0.7, 0.6, 0.5]}}}, "in_rev-vdW-DF2": {"apart": {"NH2*": "N to 2 Rh", "H*": "H to 3 Rh", "NH*": "N to 3 Rh"}, "along_the_path": {"before": {"eV_against_the_top_on_the_structures_mesh": -0.89, "parting_N1–H2_Å": 1.03, "bonded": "N to 2 Rh"}, "top": {"eV_against_the_top_on_the_structures_mesh": 0.0, "parting_N1–H2_Å": 1.41, "bonded": "N to 3 Rh; H to 1 Rh"}, "after": {"eV_against_the_top_on_the_structures_mesh": -1.18, "parting_N1–H2_Å": 3.23, "bonded": "N to 3 Rh; H to 3 Rh"}}, "at_the_top": {"bonds_to_the_slab_Å": {"N1–Rh(s)": [2.01, 2.02, 2.09], "H2–Rh(s)": [1.65]}, "own_bonds_Å": {"N1–H3": 1.03}, "bader_charge_e": -0.36, "bader_charges_e": {"N1": -0.89, "H2": 0.12, "H3": 0.41}, "work_function_eV": {"clean": 5.43, "with_it": 4.98}, "d_band_centre_of_the_bonded_atoms_when_clean_eV": -1.77, "largest_move_of_a_slab_atom_Å": 0.12, "wavenumbers_cm-1": "1095i 216 359 403 531 630 1022 1829 3348", "structure_Å": "N1 0.00 0.00 1.36; H2 0.02 -1.36 1.72; H3 -0.01 0.27 2.35; Rh(s) 1.38 0.73 0.08; Rh(s) -1.38 0.73 0.09; Rh(s) 0.01 -1.68 0.10"}}, "run_times": ["a search for a fragment's poses with the learned potential PET-MAD (67 atoms): 59 s on 16 vCPUs (AMD EPYC).", "a search for a step's saddles with the learned potential PET-MAD (67 atoms): 774 s on 16 vCPUs (AMD EPYC).", "rev-vdW-DF2 search for a saddle and its ends in our DFT code, with the learned potential PET-MAD choosing the steps, 2 runs (67 atoms): 239 to 452 s each on 16 vCPUs (AMD EPYC).", "rev-vdW-DF2 relaxation of a slab in our DFT code (64 atoms): 27 s on 16 vCPUs (AMD EPYC).", "rev-vdW-DF2 single point on a slab in our DFT code, with a search for lower electronic states, 3 runs (64 to 67 atoms): 21 to 254 s each on 16 vCPUs (AMD EPYC).", "r²SCAN+rVV10 single point on a slab in our DFT code, with a search for lower electronic states, 2 runs (64 to 67 atoms): 103 to 108 s each on 16 vCPUs (AMD EPYC).", "optB88-vdW single point on a slab in our DFT code, with a search for lower electronic states, 2 runs (64 to 67 atoms): 40 to 43 s each on 16 vCPUs (AMD EPYC).", "RPBE single point on a slab in our DFT code, with a search for lower electronic states, 2 runs (64 to 67 atoms): 26 to 28 s each on 16 vCPUs (AMD EPYC).", "searches for saddles and their ends with a learned potential, and not DFT (67 atoms): 9 s on one shared H100.", "rev-vdW-DF2 force constants of an adsorbate by finite differences in our DFT code (67 atoms): 180 s on 16 vCPUs (AMD EPYC)."]}